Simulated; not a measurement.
{"material": "amorphous Hf₀.₇Pr₀.₃O₁.₃₅N₀.₃₄ on GaN", "family": "amorphous insulators on GaN and silicon carbide", "design": {"channel": "GaN", "host": "Hf", "guest": "Pr", "share": 0.3, "nitrogen": 0.2}, "what": "one periodic stack of amorphous Hf₀.₇Pr₀.₃O₁.₃₅N₀.₃₄ and GaN(0001), with two interfaces", "formula": "Ga120Hf28Pr12H18N136O59", "method": "Quenched from the melt with the learned potential PET-MAD, and partly relaxed in r²SCAN (our DFT code) with the channel's inner planes held. The barriers use this stack's line-up, HSE06 edges for the channel, and dielectric-dependent PBE0 edges for the vibrating glass. The channel is two mirrored halves, whose backs are capped with hydrogen and face each other across a gap.", "check_against_measurements": {"summary": "Barriers for holes were compared with 18 photoemission values from three groups, mostly of simple oxides on GaN. A change of insulator within one group's values was 0.63 eV off, against 1.03 eV for predicting no change, but among the metal oxides alone it was hardly better than predicting no change. Barriers for electrons failed the same check (1.6 eV off, no better than no change), and oxynitrides, the interface's own dipole and the other properties are unchecked.", "properties": {"barrier for holes": {"bar": "missed, with an error in a change of 0.63 eV, where 0.5 was allowed and predicting no change gives 1.03", "least_change_taken_as_resolved": "0.65 eV"}}, "failed": {"barrier for electrons": "an error in a change of 1.63 eV, against a bar of 0.50 and 1.60 for predicting no change"}}, "known_limit": "Against 12 measured cases on GaN and SiC, ten of this method's conduction edges were within about 0.8 eV, as often high as low. MgO's was about 3 eV too low, and that of an oxide of Al and Ti 1.5 eV too high. So a change in the barrier for electrons between insulators was no better than predicting none. Where our DFT code holds a lanthanide's 4f shell in the core, it uses pslibrary's PAW files with an added f projector. That projector was set by agreement with VASP, so a repeat in VASP isn't wholly independent.", "caveats": ["The learned potential treated Pr as La. DFT has Pr with its 4f shell in the core, so the edges leave out any 4f levels.", "By our own rule, a cell is partly crystallised if its cations' strongest Bragg peak is over half a perfect crystal's. Glassy ones have 0.15 to 0.4 of it, and some lie between.", "The hybrid's gaps of these glasses can miss those of real films by about 2 eV either way. Silica's is 9.9 eV against a measured 8.9 (Afanas'ev and Stesmans, 2000), and MgO's barriers on GaN are 2.3 eV for holes and 0.1 for electrons, against a measured 1.2 and 2.8 (Supardan and colleagues, 2019)."], "against_photoemission": "This very pair wasn't compared. In the check's HfO₂ on GaN, the barrier for holes is 0.31 eV above the median of 2 series of measurements (whose values span 1.3 eV). Nitrogen moves the valence edge, and this design may miss by another amount.", "quench_ps": 13.8, "partly_crystallised": false, "strongest_bragg_peak_of_the_cations": 0.206, "barriers_ev": {"electrons": 1.956, "holes": -0.726}, "r2scan_gap_at_one_k_point_ev": 1.105, "largest_force_left_ev_angstrom": 0.131, "structure_from_learned_potential": {"lattice_angstrom": [[9.567, 5.524, 0.0], [-9.567, 5.524, 0.0], [0.0, 0.0, 47.296]], "sites_fractional": [["Ga", 0.0023, 0.4999, 0.591], ["Ga", 0.1707, 0.8365, 0.5944], ["Ga", 0.0003, 0.0003, 0.5932], ["Ga", 0.1677, 0.3298, 0.5908], ["Ga", 0.3392, 0.6699, 0.5915], ["Ga", 0.3364, 0.1656, 0.5936], ["Ga", 0.5009, 0.4981, 0.5921], ["Ga", 0.6688, 0.8353, 0.5925], ["Ga", 0.5007, 0.999, 0.5939], ["Ga", 0.6635, 0.3316, 0.5919], ["Ga", 0.8355, 0.6672, 0.5926], ["Ga", 0.8334, 0.1647, 0.5942], ["N", 0.1692, 0.668, 0.5803], ["N", 0.3358, 0.9996, 0.5795], ["N", 0.1685, 0.1641, 0.5793], ["N", 0.3347, 0.5002, 0.5793], ["N", 0.503, 0.835, 0.5792], ["N", 0.4998, 0.3325, 0.5787], ["N", 0.6678, 0.6674, 0.5795], ["N", 0.8346, 0.0004, 0.5795], ["N", 0.6664, 0.1654, 0.58], ["N", 0.8344, 0.4988, 0.5798], ["N", 0.003, 0.8345, 0.5802], ["N", 0.0005, 0.332, 0.5792], ["Ga", 0.1672, 0.6676, 0.5382], ["Ga", 0.3339, 1.0, 0.5385], ["Ga", 0.167, 0.1657, 0.538], ["Ga", 0.3338, 0.5001, 0.5378], ["Ga", 0.5009, 0.8343, 0.538], ["Ga", 0.4996, 0.3328, 0.5378], ["Ga", 0.6669, 0.667, 0.5382], ["Ga", 0.8337, 0.0003, 0.5382], ["Ga", 0.6664, 0.1659, 0.5385], ["Ga", 0.8331, 0.4998, 0.538], ["Ga", 0.0009, 0.8339, 0.5386], ["Ga", 0.9995, 0.3324, 0.5379], ["N", 0.0, 0.5, 0.5248], ["N", 0.1667, 0.8333, 0.5248], ["N", 0.0, 0.0, 0.5248], ["N", 0.1667, 0.3333, 0.5248], ["N", 0.3333, 0.6667, 0.5248], ["N", 0.3333, 0.1667, 0.5248], ["N", 0.5, 0.5, 0.5248], ["N", 0.6667, 0.8333, 0.5248], ["N", 0.5, 0.0, 0.5248], ["N", 0.6667, 0.3333, 0.5248], ["N", 0.8333, 0.6667, 0.5248], ["N", 0.8333, 0.1667, 0.5248], ["Ga", 0.0, 0.5, 0.4834], ["Ga", 0.1667, 0.8333, 0.4834], ["Ga", 0.0, 0.0, 0.4834], ["Ga", 0.1667, 0.3333, 0.4834], ["Ga", 0.3333, 0.6667, 0.4834], ["Ga", 0.3333, 0.1667, 0.4834], ["Ga", 0.5, 0.5, 0.4834], ["Ga", 0.6667, 0.8333, 0.4834], ["Ga", 0.5, 0.0, 0.4834], ["Ga", 0.6667, 0.3333, 0.4834], ["Ga", 0.8333, 0.6667, 0.4834], ["Ga", 0.8333, 0.1667, 0.4834], ["N", 0.1667, 0.6667, 0.4699], ["N", 0.3333, 1.0, 0.4699], ["N", 0.1667, 0.1667, 0.4699], ["N", 0.3333, 0.5, 0.4699], ["N", 0.5, 0.8333, 0.4699], ["N", 0.5, 0.3333, 0.4699], ["N", 0.6667, 0.6667, 0.4699], ["N", 0.8333, 1.0, 0.4699], ["N", 0.6667, 0.1667, 0.4699], ["N", 0.8333, 0.5, 0.4699], ["N", 0.0, 0.8333, 0.4699], ["N", 1.0, 0.3333, 0.4699], ["Ga", 0.1667, 0.6667, 0.4285], ["Ga", 0.3333, 1.0, 0.4285], ["Ga", 0.1667, 0.1667, 0.4285], ["Ga", 0.3333, 0.5, 0.4285], ["Ga", 0.5, 0.8333, 0.4285], ["Ga", 0.5, 0.3333, 0.4285], ["Ga", 0.6667, 0.6667, 0.4285], ["Ga", 0.8333, 1.0, 0.4285], ["Ga", 0.6667, 0.1667, 0.4285], ["Ga", 0.8333, 0.5, 0.4285], ["Ga", 0.0, 0.8333, 0.4285], ["Ga", 1.0, 0.3333, 0.4285], ["N", 0.0, 0.5, 0.415], ["N", 0.1667, 0.8333, 0.415], ["N", 0.0, 0.0, 0.415], ["N", 0.1667, 0.3333, 0.415], ["N", 0.3333, 0.6667, 0.415], ["N", 0.3333, 0.1667, 0.415], ["N", 0.5, 0.5, 0.415], ["N", 0.6667, 0.8333, 0.415], ["N", 0.5, 0.0, 0.415], ["N", 0.6667, 0.3333, 0.415], ["N", 0.8333, 0.6667, 0.415], ["N", 0.8333, 0.1667, 0.415], ["Ga", 0.0, 0.5, 0.3736], ["Ga", 0.1667, 0.8333, 0.3736], ["Ga", 0.0, 0.0, 0.3736], ["Ga", 0.1667, 0.3333, 0.3736], ["Ga", 0.3333, 0.6667, 0.3736], ["Ga", 0.3333, 0.1667, 0.3736], ["Ga", 0.5, 0.5, 0.3736], ["Ga", 0.6667, 0.8333, 0.3736], ["Ga", 0.5, 0.0, 0.3736], ["Ga", 0.6667, 0.3333, 0.3736], ["Ga", 0.8333, 0.6667, 0.3736], ["Ga", 0.8333, 0.1667, 0.3736], ["N", 0.1667, 0.6667, 0.3601], ["N", 0.3333, 1.0, 0.3601], ["N", 0.1667, 0.1667, 0.3601], ["N", 0.3333, 0.5, 0.3601], ["N", 0.5, 0.8333, 0.3601], ["N", 0.5, 0.3333, 0.3601], ["N", 0.6667, 0.6667, 0.3601], ["N", 0.8333, 1.0, 0.3601], ["N", 0.6667, 0.1667, 0.3601], ["N", 0.8333, 0.5, 0.3601], ["N", 0.0, 0.8333, 0.3601], ["N", 1.0, 0.3333, 0.3601], ["H", 0.3333, 1.0, 0.3385], ["H", 0.1667, 0.1667, 0.3385], ["H", 0.3333, 0.5, 0.3385], ["H", 0.5, 0.8333, 0.3385], ["H", 0.6667, 0.6667, 0.3385], ["H", 0.6667, 0.1667, 0.3385], ["H", 0.8333, 0.5, 0.3385], ["H", 0.0, 0.8333, 0.3385], ["H", 1.0, 0.3333, 0.3385], ["Ga", 0.9977, 0.5004, 0.997], ["Ga", 0.1711, 0.8305, 0.9966], ["Ga", 0.998, 0.9999, 0.9975], ["Ga", 0.1649, 0.3337, 0.0065], ["Ga", 0.3278, 0.6571, 0.0007], ["Ga", 0.3331, 0.1692, 0.997], ["Ga", 0.4999, 0.4986, 0.0007], ["Ga", 0.6603, 0.8337, 0.9966], ["Ga", 0.4965, 0.9976, 0.01], ["Ga", 0.6611, 0.3321, 0.004], ["Ga", 0.8323, 0.6655, 0.0066], ["Ga", 0.8254, 0.1655, 0.9951], ["N", 0.1638, 0.6647, 0.0132], ["N", 0.3292, 0.0017, 0.0133], ["N", 0.1649, 0.1645, 0.0126], ["N", 0.3337, 0.4965, 0.0156], ["N", 0.4931, 0.8272, 0.0146], ["N", 0.4925, 0.33, 0.0148], ["N", 0.6664, 0.6699, 0.0134], ["N", 0.8308, 0.0011, 0.0109], ["N", 0.6663, 0.165, 0.0149], ["N", 0.833, 0.4991, 0.0148], ["N", 0.0032, 0.8341, 0.0119], ["N", 0.9942, 0.3304, 0.012], ["Ga", 0.166, 0.6665, 0.0542], ["Ga", 0.33, 0.0003, 0.0555], ["Ga", 0.1667, 0.1651, 0.055], ["Ga", 0.3344, 0.5005, 0.0564], ["Ga", 0.4995, 0.83, 0.056], ["Ga", 0.4978, 0.3325, 0.0554], ["Ga", 0.6655, 0.6675, 0.0553], ["Ga", 0.8329, 0.0006, 0.0531], ["Ga", 0.6695, 0.1681, 0.0563], ["Ga", 0.8345, 0.4997, 0.056], ["Ga", 0.0023, 0.8352, 0.0547], ["Ga", 0.9972, 0.3329, 0.0546], ["N", 0.0, 0.5, 0.0684], ["N", 0.1667, 0.8333, 0.0684], ["N", 0.0, 0.0, 0.0684], ["N", 0.1667, 0.3333, 0.0684], ["N", 0.3333, 0.6667, 0.0684], ["N", 0.3333, 0.1667, 0.0684], ["N", 0.5, 0.5, 0.0684], ["N", 0.6667, 0.8333, 0.0684], ["N", 0.5, 0.0, 0.0684], ["N", 0.6667, 0.3333, 0.0684], ["N", 0.8333, 0.6667, 0.0684], ["N", 0.8333, 0.1667, 0.0684], ["Ga", 0.0, 0.5, 0.1098], ["Ga", 0.1667, 0.8333, 0.1098], ["Ga", 0.0, 0.0, 0.1098], ["Ga", 0.1667, 0.3333, 0.1098], ["Ga", 0.3333, 0.6667, 0.1098], ["Ga", 0.3333, 0.1667, 0.1098], ["Ga", 0.5, 0.5, 0.1098], ["Ga", 0.6667, 0.8333, 0.1098], ["Ga", 0.5, 0.0, 0.1098], ["Ga", 0.6667, 0.3333, 0.1098], ["Ga", 0.8333, 0.6667, 0.1098], ["Ga", 0.8333, 0.1667, 0.1098], ["N", 0.1667, 0.6667, 0.1234], ["N", 0.3333, 1.0, 0.1234], ["N", 0.1667, 0.1667, 0.1234], ["N", 0.3333, 0.5, 0.1234], ["N", 0.5, 0.8333, 0.1234], ["N", 0.5, 0.3333, 0.1234], ["N", 0.6667, 0.6667, 0.1234], ["N", 0.8333, 1.0, 0.1234], ["N", 0.6667, 0.1667, 0.1234], ["N", 0.8333, 0.5, 0.1234], ["N", 0.0, 0.8333, 0.1234], ["N", 1.0, 0.3333, 0.1234], ["Ga", 0.1667, 0.6667, 0.1647], ["Ga", 0.3333, 1.0, 0.1647], ["Ga", 0.1667, 0.1667, 0.1647], ["Ga", 0.3333, 0.5, 0.1647], ["Ga", 0.5, 0.8333, 0.1647], ["Ga", 0.5, 0.3333, 0.1647], ["Ga", 0.6667, 0.6667, 0.1647], ["Ga", 0.8333, 1.0, 0.1647], ["Ga", 0.6667, 0.1667, 0.1647], ["Ga", 0.8333, 0.5, 0.1647], ["Ga", 0.0, 0.8333, 0.1647], ["Ga", 1.0, 0.3333, 0.1647], ["N", 0.0, 0.5, 0.1783], ["N", 0.1667, 0.8333, 0.1783], ["N", 0.0, 0.0, 0.1783], ["N", 0.1667, 0.3333, 0.1783], ["N", 0.3333, 0.6667, 0.1783], ["N", 0.3333, 0.1667, 0.1783], ["N", 0.5, 0.5, 0.1783], ["N", 0.6667, 0.8333, 0.1783], ["N", 0.5, 0.0, 0.1783], ["N", 0.6667, 0.3333, 0.1783], ["N", 0.8333, 0.6667, 0.1783], ["N", 0.8333, 0.1667, 0.1783], ["Ga", 0.0, 0.5, 0.2197], ["Ga", 0.1667, 0.8333, 0.2197], ["Ga", 0.0, 0.0, 0.2197], ["Ga", 0.1667, 0.3333, 0.2197], ["Ga", 0.3333, 0.6667, 0.2197], ["Ga", 0.3333, 0.1667, 0.2197], ["Ga", 0.5, 0.5, 0.2197], ["Ga", 0.6667, 0.8333, 0.2197], ["Ga", 0.5, 0.0, 0.2197], ["Ga", 0.6667, 0.3333, 0.2197], ["Ga", 0.8333, 0.6667, 0.2197], ["Ga", 0.8333, 0.1667, 0.2197], ["N", 0.1667, 0.6667, 0.2332], ["N", 0.3333, 1.0, 0.2332], ["N", 0.1667, 0.1667, 0.2332], ["N", 0.3333, 0.5, 0.2332], ["N", 0.5, 0.8333, 0.2332], ["N", 0.5, 0.3333, 0.2332], ["N", 0.6667, 0.6667, 0.2332], ["N", 0.8333, 1.0, 0.2332], ["N", 0.6667, 0.1667, 0.2332], ["N", 0.8333, 0.5, 0.2332], ["N", 0.0, 0.8333, 0.2332], ["N", 1.0, 0.3333, 0.2332], ["H", 0.3333, 1.0, 0.2548], ["H", 0.1667, 0.1667, 0.2548], ["H", 0.3333, 0.5, 0.2548], ["H", 0.5, 0.8333, 0.2548], ["H", 0.6667, 0.6667, 0.2548], ["H", 0.6667, 0.1667, 0.2548], ["H", 0.8333, 0.5, 0.2548], ["H", 0.0, 0.8333, 0.2548], ["H", 1.0, 0.3333, 0.2548], ["O", 0.6141, 0.2266, 0.7981], ["O", 0.6258, 0.9168, 0.7459], ["O", 0.3894, 0.0424, 0.7437], ["O", 0.6606, 0.541, 0.8193], ["O", 0.797, 0.2236, 0.8482], ["Hf", 0.567, 0.5855, 0.7148], ["O", 0.4953, 0.1721, 0.6827], ["O", 0.0078, 0.489, 0.6326], ["N", 0.1846, 0.0162, 0.68], ["O", 0.7792, 0.7999, 0.849], ["O", 0.9988, 0.0186, 0.6327], ["O", 0.6664, 0.8363, 0.6324], ["Pr", 0.2983, 0.4154, 0.8394], ["Hf", 0.0315, 0.3201, 0.7156], ["N", 0.0449, 0.48, 0.743], ["Hf", 0.1633, 0.9761, 0.9355], ["Hf", 0.6653, 0.0989, 0.8171], ["O", 0.3338, 0.3162, 0.6796], ["N", 0.5717, 0.8774, 0.808], ["N", 0.0956, 0.9776, 0.7511], ["Pr", 0.5937, 0.071, 0.7172], ["N", 0.0218, 0.7067, 0.7745], ["O", 0.0082, 0.1663, 0.683], ["Hf", 0.2291, 0.9148, 0.7687], ["N", 0.8328, 0.8297, 0.7905], ["Pr", 0.9491, 0.0325, 0.8479], ["Hf", 0.225, 0.6602, 0.7148], ["N", 0.5525, 0.1979, 0.9172], ["O", 0.7569, 0.66, 0.7324], ["Hf", 0.6732, 0.6647, 0.6535], ["O", 0.788, 0.1726, 0.957], ["O", 0.2821, 0.9761, 0.807], ["N", 0.6176, 0.8302, 0.9589], ["O", 0.3861, 0.3532, 0.796], ["O", 0.5003, 0.4983, 0.9626], ["Hf", 0.1005, 0.5659, 0.7815], ["O", 0.2522, 0.9809, 0.8974], ["O", 0.6653, 0.9839, 0.6801], ["O", 0.4597, 0.4089, 0.7358], ["N", 0.8312, 0.168, 0.6339], ["O", 0.8338, 0.6699, 0.6314], ["Pr", 0.4655, 0.8102, 0.8712], ["Hf", 0.54, 0.3295, 0.8204], ["Hf", 0.1852, 0.4993, 0.6485], ["O", 0.5199, 0.496, 0.631], ["O", 0.9833, 0.5047, 0.8176], ["Hf", 0.341, 0.4453, 0.765], ["O", 0.5107, 0.0524, 0.85], ["O", 0.8413, 0.1873, 0.7326], ["O", 0.8477, 0.3443, 0.6906], ["N", 0.3434, 0.1679, 0.6333], ["O", 0.104, 0.3876, 0.858], ["O", 0.3477, 0.6665, 0.6319], ["Hf", 0.9187, 0.7938, 0.7574], ["O", 0.4641, 0.457, 0.9081], ["Pr", 0.0079, 0.7878, 0.6681], ["Pr", 0.8488, 0.4956, 0.7247], ["Hf", 0.5061, 0.3379, 0.6594], ["N", 0.6468, 0.5129, 0.6836], ["Pr", 0.6767, 0.5792, 0.882], ["O", 0.7196, 0.4842, 0.9228], ["O", 0.4812, 0.9696, 0.6331], ["O", 0.0173, 0.0028, 0.9589], ["O", 0.9925, 0.8265, 0.9147], ["O", 0.3879, 0.6198, 0.7345], ["O", 0.4844, 0.6248, 0.8468], ["O", 0.9157, 0.6026, 0.8655], ["N", 0.3847, 0.7504, 0.9179], ["Hf", 0.4924, 0.8265, 0.6607], ["Hf", 0.4905, 0.6554, 0.9357], ["O", 0.1813, 0.8465, 0.6333], ["Pr", 0.5085, 0.9869, 0.939], ["Hf", 0.0842, 0.7695, 0.8848], ["Hf", 0.1772, 0.1657, 0.6557], ["O", 0.6418, 0.7443, 0.9056], ["O", 0.6317, 0.3476, 0.8581], ["Hf", 0.2964, 0.0073, 0.8487], ["O", 0.8442, 0.3355, 0.8974], ["N", 0.3534, 0.8365, 0.6876], ["Hf", 0.6456, 0.1936, 0.8818], ["O", 0.6467, 0.3289, 0.9664], ["O", 0.6367, 0.0108, 0.8977], ["Pr", 0.8759, 0.0487, 0.7639], ["O", 0.2987, 0.5934, 0.964], ["O", 0.2537, 0.8065, 0.8584], ["N", 0.2131, 0.844, 0.9569], ["O", 0.044, 0.6732, 0.7068], ["Hf", 0.8264, 0.3293, 0.6497], ["O", 0.2448, 0.5119, 0.7935], ["O", 0.6644, 0.3336, 0.6322], ["Hf", 0.9505, 0.4231, 0.8595], ["Hf", 0.6441, 0.7285, 0.8155], ["Pr", 0.2837, 0.1622, 0.7218], ["Hf", 0.1842, 0.6541, 0.9394], ["Hf", 0.3409, 0.0017, 0.6587], ["O", 0.8259, 0.8361, 0.6758], ["Hf", 0.8427, 0.0193, 0.66], ["O", 0.0775, 0.9041, 0.8502], ["O", 0.0955, 0.6098, 0.9015], ["O", 0.851, 0.1252, 0.8036], ["Pr", 0.8217, 0.9601, 0.9255], ["O", 0.2788, 0.7532, 0.7614], ["O", 0.9657, 0.0746, 0.8902], ["Hf", 0.5144, 0.3488, 0.9356], ["O", 0.3544, 0.216, 0.8438], ["O", 0.5275, 0.6798, 0.6805], ["N", 0.1683, 0.4922, 0.6894], ["O", 0.1612, 0.2922, 0.742], ["Hf", 0.4785, 0.7808, 0.7697], ["N", 0.988, 0.504, 0.958], ["O", 0.33, 0.1667, 0.9574], ["Hf", 0.806, 0.3676, 0.9381], ["O", 0.1766, 0.3341, 0.6307], ["O", 0.5256, 0.6328, 0.7787], ["Pr", 0.9205, 0.6936, 0.8217]]}, "structure_after_r2scan": {"lattice_angstrom": [[9.567, 5.524, 0.0], [-9.567, 5.524, 0.0], [0.0, 0.0, 47.296]], "sites_fractional": [["Ga", 0.0024, 0.5008, 0.5914], ["Ga", 0.1714, 0.8376, 0.5947], ["Ga", 0.0008, 0.0014, 0.5937], ["Ga", 0.1682, 0.3314, 0.5912], ["Ga", 0.3401, 0.671, 0.592], ["Ga", 0.3368, 0.1668, 0.5941], ["Ga", 0.5023, 0.4993, 0.5926], ["Ga", 0.6693, 0.8359, 0.5929], ["Ga", 0.5008, 0.9995, 0.5944], ["Ga", 0.6637, 0.3324, 0.5921], ["Ga", 0.8362, 0.6684, 0.593], ["Ga", 0.8338, 0.1658, 0.5945], ["N", 0.1699, 0.6689, 0.5803], ["N", 0.3363, 0.0004, 0.5796], ["N", 0.1686, 0.1655, 0.5794], ["N", 0.336, 0.5015, 0.5795], ["N", 0.5037, 0.8358, 0.5793], ["N", 0.5005, 0.3337, 0.5788], ["N", 0.6688, 0.6686, 0.5795], ["N", 0.8351, 0.0012, 0.5796], ["N", 0.6664, 0.1661, 0.58], ["N", 0.8348, 0.5, 0.5798], ["N", 0.0037, 0.8357, 0.5803], ["N", 0.0013, 0.3334, 0.5792], ["Ga", 0.1673, 0.6678, 0.5386], ["Ga", 0.334, 0.0002, 0.5388], ["Ga", 0.1671, 0.1659, 0.5384], ["Ga", 0.334, 0.5003, 0.5382], ["Ga", 0.5009, 0.8345, 0.5383], ["Ga", 0.4996, 0.3329, 0.5381], ["Ga", 0.667, 0.6672, 0.5385], ["Ga", 0.8338, 0.0004, 0.5386], ["Ga", 0.6663, 0.1659, 0.5388], ["Ga", 0.8331, 0.5001, 0.5383], ["Ga", 0.001, 0.8342, 0.5389], ["Ga", 0.9996, 0.3326, 0.5382], ["N", 0.0, 0.5, 0.5248], ["N", 0.1667, 0.8333, 0.5248], ["N", 0.0, 0.0, 0.5248], ["N", 0.1667, 0.3333, 0.5248], ["N", 0.3333, 0.6667, 0.5248], ["N", 0.3333, 0.1667, 0.5248], ["N", 0.5, 0.5, 0.5248], ["N", 0.6667, 0.8333, 0.5248], ["N", 0.5, 0.0, 0.5248], ["N", 0.6667, 0.3333, 0.5248], ["N", 0.8333, 0.6667, 0.5248], ["N", 0.8333, 0.1667, 0.5248], ["Ga", 0.0, 0.5, 0.4834], ["Ga", 0.1667, 0.8333, 0.4834], ["Ga", 0.0, 0.0, 0.4834], ["Ga", 0.1667, 0.3333, 0.4834], ["Ga", 0.3333, 0.6667, 0.4834], ["Ga", 0.3333, 0.1667, 0.4834], ["Ga", 0.5, 0.5, 0.4834], ["Ga", 0.6667, 0.8333, 0.4834], ["Ga", 0.5, 0.0, 0.4834], ["Ga", 0.6667, 0.3333, 0.4834], ["Ga", 0.8333, 0.6667, 0.4834], ["Ga", 0.8333, 0.1667, 0.4834], ["N", 0.1667, 0.6667, 0.4699], ["N", 0.3333, 1.0, 0.4699], ["N", 0.1667, 0.1667, 0.4699], ["N", 0.3333, 0.5, 0.4699], ["N", 0.5, 0.8333, 0.4699], ["N", 0.5, 0.3333, 0.4699], ["N", 0.6667, 0.6667, 0.4699], ["N", 0.8333, 1.0, 0.4699], ["N", 0.6667, 0.1667, 0.4699], ["N", 0.8333, 0.5, 0.4699], ["N", 0.0, 0.8333, 0.4699], ["N", 1.0, 0.3333, 0.4699], ["Ga", 0.1667, 0.6667, 0.4285], ["Ga", 0.3333, 1.0, 0.4285], ["Ga", 0.1667, 0.1667, 0.4285], ["Ga", 0.3333, 0.5, 0.4285], ["Ga", 0.5, 0.8333, 0.4285], ["Ga", 0.5, 0.3333, 0.4285], ["Ga", 0.6667, 0.6667, 0.4285], ["Ga", 0.8333, 1.0, 0.4285], ["Ga", 0.6667, 0.1667, 0.4285], ["Ga", 0.8333, 0.5, 0.4285], ["Ga", 0.0, 0.8333, 0.4285], ["Ga", 1.0, 0.3333, 0.4285], ["N", 0.0, 0.5, 0.415], ["N", 0.1667, 0.8333, 0.415], ["N", 0.0, 0.0, 0.415], ["N", 0.1667, 0.3333, 0.415], ["N", 0.3333, 0.6667, 0.415], ["N", 0.3333, 0.1667, 0.415], ["N", 0.5, 0.5, 0.415], ["N", 0.6667, 0.8333, 0.415], ["N", 0.5, 0.0, 0.415], ["N", 0.6667, 0.3333, 0.415], ["N", 0.8333, 0.6667, 0.415], ["N", 0.8333, 0.1667, 0.415], ["Ga", 0.0, 0.5, 0.3736], ["Ga", 0.1667, 0.8333, 0.3736], ["Ga", 0.0, 0.0, 0.3736], ["Ga", 0.1667, 0.3333, 0.3736], ["Ga", 0.3333, 0.6667, 0.3736], ["Ga", 0.3333, 0.1667, 0.3736], ["Ga", 0.5, 0.5, 0.3736], ["Ga", 0.6667, 0.8333, 0.3736], ["Ga", 0.5, 0.0, 0.3736], ["Ga", 0.6667, 0.3333, 0.3736], ["Ga", 0.8333, 0.6667, 0.3736], ["Ga", 0.8333, 0.1667, 0.3736], ["N", 0.1667, 0.6667, 0.3601], ["N", 0.3333, 1.0, 0.3601], ["N", 0.1667, 0.1667, 0.3601], ["N", 0.3333, 0.5, 0.3601], ["N", 0.5, 0.8333, 0.3601], ["N", 0.5, 0.3333, 0.3601], ["N", 0.6667, 0.6667, 0.3601], ["N", 0.8333, 1.0, 0.3601], ["N", 0.6667, 0.1667, 0.3601], ["N", 0.8333, 0.5, 0.3601], ["N", 0.0, 0.8333, 0.3601], ["N", 1.0, 0.3333, 0.3601], ["H", 0.3333, 1.0, 0.3385], ["H", 0.1667, 0.1667, 0.3385], ["H", 0.3333, 0.5, 0.3385], ["H", 0.5, 0.8333, 0.3385], ["H", 0.6667, 0.6667, 0.3385], ["H", 0.6667, 0.1667, 0.3385], ["H", 0.8333, 0.5, 0.3385], ["H", 0.0, 0.8333, 0.3385], ["H", 1.0, 0.3333, 0.3385], ["Ga", 0.998, 0.5002, 0.9967], ["Ga", 0.1725, 0.831, 0.9964], ["Ga", 0.9991, 0.0013, 0.9972], ["Ga", 0.1676, 0.3373, 0.005], ["Ga", 0.3289, 0.657, 0.0], ["Ga", 0.3332, 0.1701, 0.9971], ["Ga", 0.501, 0.4985, 0.0005], ["Ga", 0.6624, 0.8327, 0.9955], ["Ga", 0.4966, 0.998, 0.0092], ["Ga", 0.662, 0.3325, 0.0032], ["Ga", 0.8339, 0.6653, 0.0059], ["Ga", 0.826, 0.1663, 0.9949], ["N", 0.1652, 0.665, 0.0132], ["N", 0.3299, 0.0026, 0.0134], ["N", 0.1656, 0.1669, 0.0126], ["N", 0.3361, 0.498, 0.0157], ["N", 0.4942, 0.8281, 0.014], ["N", 0.4937, 0.3301, 0.0148], ["N", 0.668, 0.6694, 0.0134], ["N", 0.8314, 0.0014, 0.0109], ["N", 0.6661, 0.1654, 0.0148], ["N", 0.8334, 0.4989, 0.0149], ["N", 0.0042, 0.8347, 0.0119], ["N", 0.9957, 0.3306, 0.012], ["Ga", 0.1662, 0.6666, 0.0539], ["Ga", 0.3302, 0.0005, 0.0551], ["Ga", 0.1666, 0.1659, 0.0544], ["Ga", 0.3343, 0.5004, 0.056], ["Ga", 0.4994, 0.8301, 0.0554], ["Ga", 0.4979, 0.3326, 0.0551], ["Ga", 0.6658, 0.6675, 0.0548], ["Ga", 0.8328, 0.0007, 0.0527], ["Ga", 0.6693, 0.1681, 0.0558], ["Ga", 0.8345, 0.4997, 0.0556], ["Ga", 0.0023, 0.8352, 0.0542], ["Ga", 0.9978, 0.3329, 0.0541], ["N", 0.0, 0.5, 0.0684], ["N", 0.1667, 0.8333, 0.0684], ["N", 0.0, 0.0, 0.0684], ["N", 0.1667, 0.3333, 0.0684], ["N", 0.3333, 0.6667, 0.0684], ["N", 0.3333, 0.1667, 0.0684], ["N", 0.5, 0.5, 0.0684], ["N", 0.6667, 0.8333, 0.0684], ["N", 0.5, 0.0, 0.0684], ["N", 0.6667, 0.3333, 0.0684], ["N", 0.8333, 0.6667, 0.0684], ["N", 0.8333, 0.1667, 0.0684], ["Ga", 0.0, 0.5, 0.1098], ["Ga", 0.1667, 0.8333, 0.1098], ["Ga", 0.0, 0.0, 0.1098], ["Ga", 0.1667, 0.3333, 0.1098], ["Ga", 0.3333, 0.6667, 0.1098], ["Ga", 0.3333, 0.1667, 0.1098], ["Ga", 0.5, 0.5, 0.1098], ["Ga", 0.6667, 0.8333, 0.1098], ["Ga", 0.5, 0.0, 0.1098], ["Ga", 0.6667, 0.3333, 0.1098], ["Ga", 0.8333, 0.6667, 0.1098], ["Ga", 0.8333, 0.1667, 0.1098], ["N", 0.1667, 0.6667, 0.1234], ["N", 0.3333, 1.0, 0.1234], ["N", 0.1667, 0.1667, 0.1234], ["N", 0.3333, 0.5, 0.1234], ["N", 0.5, 0.8333, 0.1234], ["N", 0.5, 0.3333, 0.1234], ["N", 0.6667, 0.6667, 0.1234], ["N", 0.8333, 1.0, 0.1234], ["N", 0.6667, 0.1667, 0.1234], ["N", 0.8333, 0.5, 0.1234], ["N", 0.0, 0.8333, 0.1234], ["N", 1.0, 0.3333, 0.1234], ["Ga", 0.1667, 0.6667, 0.1647], ["Ga", 0.3333, 1.0, 0.1647], ["Ga", 0.1667, 0.1667, 0.1647], ["Ga", 0.3333, 0.5, 0.1647], ["Ga", 0.5, 0.8333, 0.1647], ["Ga", 0.5, 0.3333, 0.1647], ["Ga", 0.6667, 0.6667, 0.1647], ["Ga", 0.8333, 1.0, 0.1647], ["Ga", 0.6667, 0.1667, 0.1647], ["Ga", 0.8333, 0.5, 0.1647], ["Ga", 0.0, 0.8333, 0.1647], ["Ga", 1.0, 0.3333, 0.1647], ["N", 0.0, 0.5, 0.1783], ["N", 0.1667, 0.8333, 0.1783], ["N", 0.0, 0.0, 0.1783], ["N", 0.1667, 0.3333, 0.1783], ["N", 0.3333, 0.6667, 0.1783], ["N", 0.3333, 0.1667, 0.1783], ["N", 0.5, 0.5, 0.1783], ["N", 0.6667, 0.8333, 0.1783], ["N", 0.5, 0.0, 0.1783], ["N", 0.6667, 0.3333, 0.1783], ["N", 0.8333, 0.6667, 0.1783], ["N", 0.8333, 0.1667, 0.1783], ["Ga", 0.0, 0.5, 0.2197], ["Ga", 0.1667, 0.8333, 0.2197], ["Ga", 0.0, 0.0, 0.2197], ["Ga", 0.1667, 0.3333, 0.2197], ["Ga", 0.3333, 0.6667, 0.2197], ["Ga", 0.3333, 0.1667, 0.2197], ["Ga", 0.5, 0.5, 0.2197], ["Ga", 0.6667, 0.8333, 0.2197], ["Ga", 0.5, 0.0, 0.2197], ["Ga", 0.6667, 0.3333, 0.2197], ["Ga", 0.8333, 0.6667, 0.2197], ["Ga", 0.8333, 0.1667, 0.2197], ["N", 0.1667, 0.6667, 0.2332], ["N", 0.3333, 1.0, 0.2332], ["N", 0.1667, 0.1667, 0.2332], ["N", 0.3333, 0.5, 0.2332], ["N", 0.5, 0.8333, 0.2332], ["N", 0.5, 0.3333, 0.2332], ["N", 0.6667, 0.6667, 0.2332], ["N", 0.8333, 1.0, 0.2332], ["N", 0.6667, 0.1667, 0.2332], ["N", 0.8333, 0.5, 0.2332], ["N", 0.0, 0.8333, 0.2332], ["N", 1.0, 0.3333, 0.2332], ["H", 0.3333, 1.0, 0.2548], ["H", 0.1667, 0.1667, 0.2548], ["H", 0.3333, 0.5, 0.2548], ["H", 0.5, 0.8333, 0.2548], ["H", 0.6667, 0.6667, 0.2548], ["H", 0.6667, 0.1667, 0.2548], ["H", 0.8333, 0.5, 0.2548], ["H", 0.0, 0.8333, 0.2548], ["H", 1.0, 0.3333, 0.2548], ["O", 0.5955, 0.2151, 0.7979], ["O", 0.6186, 0.9228, 0.7487], ["O", 0.3759, 0.0431, 0.7428], ["O", 0.6478, 0.5298, 0.8186], ["O", 0.7771, 0.2258, 0.8463], ["Hf", 0.5545, 0.5783, 0.7149], ["O", 0.4999, 0.1742, 0.6819], ["O", 0.0063, 0.4898, 0.6325], ["N", 0.1859, 0.0207, 0.6801], ["O", 0.765, 0.7829, 0.8487], ["O", 0.9994, 0.0201, 0.6329], ["O", 0.6667, 0.837, 0.6325], ["Pr", 0.2806, 0.4053, 0.8385], ["Hf", 0.0186, 0.3205, 0.7155], ["N", 0.0385, 0.4822, 0.7423], ["Hf", 0.17, 0.9796, 0.9355], ["Hf", 0.6473, 0.0886, 0.8172], ["O", 0.3344, 0.3213, 0.6795], ["N", 0.5521, 0.8632, 0.8099], ["N", 0.082, 0.9806, 0.752], ["Pr", 0.5868, 0.0696, 0.7177], ["N", 0.0088, 0.7057, 0.7731], ["O", 0.0086, 0.1682, 0.683], ["Hf", 0.2174, 0.9144, 0.768], ["N", 0.8204, 0.8261, 0.7912], ["Pr", 0.9331, 0.0149, 0.8442], ["Hf", 0.2231, 0.6639, 0.7146], ["N", 0.5424, 0.1879, 0.9179], ["O", 0.7416, 0.6553, 0.7332], ["Hf", 0.6746, 0.6662, 0.6543], ["O", 0.7811, 0.175, 0.9578], ["O", 0.2712, 0.9705, 0.8064], ["N", 0.6199, 0.8219, 0.9579], ["O", 0.3691, 0.3482, 0.7955], ["O", 0.4972, 0.4933, 0.9627], ["Hf", 0.0895, 0.5676, 0.7808], ["O", 0.2388, 0.9811, 0.8961], ["O", 0.6662, 0.9867, 0.6804], ["O", 0.4429, 0.4026, 0.7359], ["N", 0.8319, 0.1706, 0.634], ["O", 0.8353, 0.6739, 0.6316], ["Pr", 0.4497, 0.8014, 0.8698], ["Hf", 0.5206, 0.3189, 0.8195], ["Hf", 0.1847, 0.5027, 0.6486], ["O", 0.5231, 0.499, 0.6312], ["O", 0.9668, 0.5023, 0.816], ["Hf", 0.3253, 0.4419, 0.7649], ["O", 0.494, 0.0431, 0.8493], ["O", 0.8309, 0.1869, 0.7326], ["O", 0.847, 0.3456, 0.6905], ["N", 0.3438, 0.1708, 0.6335], ["O", 0.0903, 0.3918, 0.8568], ["O", 0.348, 0.6687, 0.632], ["Hf", 0.9053, 0.7939, 0.7573], ["O", 0.4515, 0.4498, 0.9087], ["Pr", 0.0095, 0.7967, 0.6678], ["Pr", 0.8477, 0.5077, 0.7231], ["Hf", 0.5062, 0.3388, 0.66], ["N", 0.6477, 0.5139, 0.684], ["Pr", 0.6578, 0.5632, 0.8788], ["O", 0.7121, 0.4791, 0.9211], ["O", 0.481, 0.9703, 0.6331], ["O", 0.0191, 0.0018, 0.9589], ["O", 0.9868, 0.829, 0.9161], ["O", 0.3789, 0.619, 0.7344], ["O", 0.4724, 0.6114, 0.8477], ["O", 0.8996, 0.5959, 0.8655], ["N", 0.3806, 0.7406, 0.918], ["Hf", 0.4947, 0.829, 0.6612], ["Hf", 0.4858, 0.6427, 0.9342], ["O", 0.1823, 0.8483, 0.6334], ["Pr", 0.5238, 0.9776, 0.9378], ["Hf", 0.0676, 0.7643, 0.8845], ["Hf", 0.1781, 0.1707, 0.656], ["O", 0.6358, 0.7312, 0.9047], ["O", 0.6028, 0.3341, 0.858], ["Hf", 0.282, 0.0013, 0.8484], ["O", 0.8314, 0.331, 0.8963], ["N", 0.358, 0.8422, 0.6882], ["Hf", 0.6319, 0.1865, 0.8817], ["O", 0.6501, 0.3384, 0.966], ["O", 0.6243, 0.002, 0.8947], ["Pr", 0.8765, 0.0566, 0.7643], ["O", 0.2914, 0.5842, 0.9643], ["O", 0.2388, 0.8005, 0.8592], ["N", 0.2187, 0.8468, 0.957], ["O", 0.0463, 0.6838, 0.7054], ["Hf", 0.8249, 0.3309, 0.6498], ["O", 0.2303, 0.5082, 0.7935], ["O", 0.6653, 0.3366, 0.6319], ["Hf", 0.9323, 0.4176, 0.8577], ["Hf", 0.628, 0.718, 0.8155], ["Pr", 0.2682, 0.161, 0.7226], ["Hf", 0.1838, 0.6553, 0.9392], ["Hf", 0.3415, 0.0036, 0.6594], ["O", 0.8263, 0.8391, 0.6762], ["Hf", 0.8428, 0.0218, 0.6605], ["O", 0.0624, 0.8929, 0.8488], ["O", 0.0868, 0.6152, 0.9029], ["O", 0.8375, 0.111, 0.806], ["Pr", 0.8298, 0.9289, 0.923], ["O", 0.2686, 0.7529, 0.7615], ["O", 0.945, 0.067, 0.8875], ["Hf", 0.5116, 0.3447, 0.9348], ["O", 0.3308, 0.207, 0.8428], ["O", 0.5259, 0.6798, 0.6806], ["N", 0.162, 0.4951, 0.6892], ["O", 0.1429, 0.2849, 0.7426], ["Hf", 0.4675, 0.7789, 0.7707], ["N", 0.9854, 0.5046, 0.9581], ["O", 0.3257, 0.1671, 0.958], ["Hf", 0.805, 0.3691, 0.9373], ["O", 0.1761, 0.337, 0.6308], ["O", 0.5116, 0.6278, 0.7787], ["Pr", 0.9043, 0.686, 0.8207]]}, "definitions": "The barrier for holes is the channel's valence edge less the insulator's, and that for electrons is the insulator's conduction edge less the channel's. By our own rule, the glass's valence edge passes over one filled level for every 20 anions, which in oxides usually puts it 0.2 to 0.7 eV under the highest, and with nitrogen can put it further. Its conduction edge passes over up to as many empty levels that are spread over fewer than ten atoms.", "run_times": ["r²SCAN and HSE06 on the channel's crystal in our DFT code (4 atoms): 11 s on 16 vCPUs (Intel Xeon).", "melt, quench and vibrations of the glass with PET-MAD, 6 runs (99 atoms): 1,140 to 2,094 s each on 4 vCPUs (AMD EPYC).", "r²SCAN relaxation of the glass in our DFT code, 6 runs (99 atoms): 372 to 2,783 s each on 16 vCPUs (Intel Xeon).", "levels of the glass in our DFT code, once with HSE06 and twice with dielectric-dependent PBE0, 6 runs (99 atoms): 590 to 919 s each on 16 vCPUs (Intel Xeon).", "melt and quench of the insulator on the channel with PET-MAD, 10 runs (283 atoms): 913 to 1,667 s each on 16 vCPUs (AMD EPYC, Intel Xeon).", "r²SCAN relaxation of the stack in our DFT code, 10 runs (373 atoms): 559 to 2,962 s each on 16 vCPUs (Intel Xeon)."]}